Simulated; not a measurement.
{"material": "Cu(111) on TiO₂(110) (brookite structure)", "family": "metal films on oxides and halides", "design": {"metal": "Cu(111)", "substrate": "brookite-TiO2(110)"}, "interface": "Cu(111) on TiO₂(110) (brookite structure)", "metal_structure": "fcc", "model": "A clean film on a clean face, at 0 K. It is strained to a common cell with at least six of its atoms to a layer, and never to a smaller one or a multiple of that, even where the two lattices match, so it usually meets the face at many different sites. The work of adhesion is the work to part them, or twice the metal's surface energy if that is less. The contact angle follows from it by the Young–Dupré equation.", "method": "r²SCAN+rVV10 with PAW at 450 eV, in the DFT code. The learned potential PET-MAD searched for the face's reconstruction and the film's placing, and DFT relaxed the lowest that it found, with the ceramic's lower half held and the film's outer layers rigid. There is no dipole correction. Each material's crystal and surface energy, and an insulator's band edges, were calculated once beforehand, and aren't among this design's timed runs.", "check_against_measurements": {"summary": "The work of adhesion was compared with published wetting, mostly read at second hand (Harding 1970, Ogino 1973, Li 1992, Gladkikh 2015, and others). Nearly all is of liquid drops, whose works were divided by 0.78, the median ratio of the liquids' measured tensions to the calculated surface energies. On 46 pairs, changes were 0.73 J/m² off, against 0.84 for predicting none, but changes of substrate alone were no better than predicting none, and Fe, Co and Ni on silica came out about 1 J/m² too low. So the least change is supported only for a change of metal. A single contact angle, fitted to all pairs, does better, at 0.60. Pairs that reacted in the laboratory were left out, though some are allowed here, such as Ti on MgO. The angle was not scored, and the height and the barrier are unchecked. Three pairs that were found later, on Y₂O₃ and BaTiO₃, were missed by 0.4 to 0.6 J/m², and leave those figures nearly as they are. Only 16 of the listed crystals were compared, so the rest are unchecked, as are films of Sb, Bi and compounds.", "properties": {"work of adhesion": {"bar": "missed, with an error in a change of 0.73 J/m² where at most 0.45 was allowed, and 73% of signs right where 80% were needed", "least_change_taken_as_resolved": "0.8 J/m²"}}, "failed": {"a work of adhesion's change between two substrates": "an error in a change of 0.68 J/m², against a bar of 0.45 and 0.60 for predicting no change"}}, "warnings": ["A barrier below about 1 eV may be no barrier at all, since r²SCAN's Fermi level stops near its own conduction edge, which lies up to 0.8 eV below HSE06's.", "There is no Hubbard U, and no spin unless the metal is a magnet, so electrons that pass to the oxide's cations are poorly described."], "work_of_adhesion_J_per_m2": 0.77, "work_to_part_J_per_m2": 0.77, "work_to_part_before_sides_relax_J_per_m2": 0.99, "work_to_part_by_PET_MAD_J_per_m2": 0.52, "given_back_as_sides_relax_J_per_m2": {"film": 0.06, "ceramic": 0.16}, "contact_angle_degrees": 126, "metal_surface_energy_J_per_m2": 1.85, "ceramic_surface_energy_mean_of_both_faces_J_per_m2": 1.28, "first_layer_above_highest_ceramic_atom_angstrom": 1.93, "first_layer_to_nearest_ceramic_atom": {"Cu–Ti": {"least_angstrom": 2.72, "mean_angstrom": 3.23, "film_atoms": 21, "film_atoms_near_the_least": 7, "near_means_within_angstrom": 0.35}, "Cu–O": {"least_angstrom": 1.98, "mean_angstrom": 2.59, "film_atoms": 21, "film_atoms_near_the_least": 5, "near_means_within_angstrom": 0.35}}, "in_the_top_angstrom_of_a_cell_of_the_bare_face": "7 O and 2 Ti", "area_angstrom2": 114.3, "film_principal_strains": [0.0511, -0.0565], "angle_as_laid_between_film_shortest_in_plane_bond_and_face_shortest_repeat_degrees": 12.1, "k_mesh": [3, 3, 1], "electron_barrier_with_HSE06_edges_eV": 0.44, "ceramic_HSE06_gap_on_its_mesh_eV": 3.87, "barrier_range_over_the_middle_atoms_eV": 1.38, "barrier_definition": "The bulk's HSE06 conduction edge, lined up on the electrostatic potential at the slab's middle atoms, less the slab's r²SCAN+rVV10 Fermi level. The range is the span of those atoms' line-ups. That span is between single sites of a thin, relaxed slab, and isn't the mean's error. In 173 test designs the innermost atoms alone moved the mean by at most about 0.25 eV.", "bulk_HSE06_and_r2SCAN_edges_seconds_on_16_CPUs": 169, "crystals": ["TiO₂ is indexed in Pbca, with a = 5.121 Å, b = 9.170 Å, c = 5.443 Å, as DFT relaxed it. It started from the Crystallography Open Database's entry 9009087, which PET-MAD relaxed first."], "structure_relaxed_by_PET_MAD": {"cell_angstrom": [[0.0, -10.887, 0.0], [10.503, -5.443, 0.0], [0.0, 0.0, 27.013]], "elements": ["Ti", "Ti", "O", "O", "O", "O", "O", "O", "Ti", "Ti", "O", "O", "O", "O", "Ti", "Ti", "O", "O", "O", "O", "O", "O", "Ti", "Ti", "Ti", "Ti", "O", "O", "O", "O", "O", "O", "Ti", "Ti", "O", "O", "O", "O", "Ti", "Ti", "O", "O", "O", "O", "O", "O", "Ti", "Ti", "Ti", "Ti", "O", "O", "O", "O", "O", "O", "Ti", "Ti", "O", "O", "O", "O", "Ti", "Ti", "O", "O", "O", "O", "O", "O", "Ti", "Ti", "Ti", "Ti", "O", "O", "O", "O", "O", "O", "Ti", "Ti", "O", "O", "O", "O", "Ti", "Ti", "O", "O", "O", "O", "O", "O", "Ti", "Ti", "Cu", "Cu", "Cu", "Cu", "Cu", "Cu", "Cu", "Cu", "Cu", "Cu", "Cu", "Cu", "Cu", "Cu", "Cu", "Cu", "Cu", "Cu", "Cu", "Cu", "Cu", "Cu", "Cu", "Cu", "Cu", "Cu", "Cu", "Cu", "Cu", "Cu", "Cu", "Cu", "Cu", "Cu", "Cu", "Cu", "Cu", "Cu", "Cu", "Cu", "Cu", "Cu", "Cu", "Cu", "Cu", "Cu", "Cu", "Cu", "Cu", "Cu", "Cu", "Cu", "Cu", "Cu", "Cu", "Cu", "Cu", "Cu", "Cu", "Cu", "Cu", "Cu", "Cu", "Cu", "Cu", "Cu", "Cu", "Cu", "Cu", "Cu", "Cu", "Cu", "Cu", "Cu", "Cu", "Cu", "Cu", "Cu", "Cu", "Cu", "Cu", "Cu", "Cu", "Cu"], "positions_angstrom": [[0.331, -2.508, 6.616], [0.331, -7.952, 6.616], [4.453, -8.912, 5.5], [4.453, -3.469, 5.5], [9.517, -7.165, 5.784], [9.517, -12.608, 5.784], [1.751, -6.573, 5.97], [1.751, -1.13, 5.97], [5.704, -10.09, 6.253], [5.704, -4.647, 6.253], [1.873, -9.022, 6.11], [1.873, -3.579, 6.11], [7.262, -5.685, 6.058], [7.262, -11.128, 6.058], [3.38, -7.703, 6.277], [3.38, -2.26, 6.277], [6.873, -8.641, 6.528], [6.873, -14.084, 6.528], [10.07, -9.893, 6.458], [10.07, -15.337, 6.458], [4.428, -6.177, 6.454], [4.428, -11.62, 6.454], [8.813, -5.804, 6.922], [8.813, -11.247, 6.922], [1.343, -10.578, 7.065], [1.343, -5.135, 7.065], [5.458, -9.988, 8.089], [5.458, -4.544, 8.089], [0.23, -6.454, 7.96], [0.23, -1.01, 7.96], [3.196, -7.663, 8.161], [3.196, -2.22, 8.161], [7.026, -8.562, 8.275], [7.026, -14.006, 8.275], [2.67, -10.378, 8.415], [2.67, -4.935, 8.415], [8.563, -7.458, 8.383], [8.563, -12.902, 8.383], [4.351, -5.982, 8.569], [4.351, -11.425, 8.569], [8.232, -10.222, 8.569], [8.232, -4.778, 8.569], [0.623, -8.88, 8.496], [0.623, -3.437, 8.496], [5.742, -7.26, 8.73], [5.742, -12.703, 8.73], [10.116, -7.649, 9.452], [10.116, -13.093, 9.452], [2.37, -8.681, 9.537], [2.37, -3.238, 9.537], [6.753, -9.041, 10.305], [6.752, -3.601, 10.293], [1.376, -7.448, 10.556], [1.368, -2.007, 10.538], [4.249, -6.1, 10.453], [4.253, -11.566, 10.444], [8.13, -10.346, 10.404], [8.137, -4.898, 10.409], [3.938, -8.863, 10.638], [3.92, -3.413, 10.669], [9.807, -5.978, 10.604], [9.804, -11.433, 10.626], [5.486, -7.746, 10.726], [5.49, -13.194, 10.726], [9.347, -8.73, 10.848], [9.367, -14.168, 10.863], [1.813, -9.903, 11.057], [1.794, -4.465, 11.07], [6.983, -6.291, 10.933], [7.001, -11.75, 10.93], [0.655, -5.798, 11.886], [0.666, -11.237, 11.868], [3.675, -10.536, 11.976], [3.65, -5.091, 11.986], [8.043, -10.151, 12.568], [8.04, -4.691, 12.542], [2.48, -6.429, 12.602], [2.459, -11.89, 12.572], [5.517, -7.561, 12.509], [5.581, -13.06, 12.509], [9.118, -8.694, 12.734], [9.152, -14.151, 12.752], [5.209, -10.493, 12.91], [5.148, -5.025, 13.021], [0.198, -7.332, 12.991], [0.131, -1.879, 12.919], [6.693, -6.147, 12.8], [6.728, -11.62, 12.806], [0.315, -9.814, 13.043], [0.251, -4.378, 13.04], [3.028, -9.148, 13.287], [2.924, -3.73, 13.339], [8.013, -7.392, 13.373], [8.11, -12.812, 13.416], [1.682, -8.384, 12.393], [1.642, -2.93, 12.393], [7.729, -18.654, 15.311], [7.261, -16.315, 15.492], [6.729, -14.0, 15.376], [6.229, -11.659, 15.532], [5.728, -20.266, 15.286], [5.254, -17.939, 15.397], [10.255, -19.404, 15.46], [9.72, -17.093, 15.432], [9.212, -14.783, 15.524], [8.673, -12.445, 15.321], [8.225, -20.989, 15.386], [12.818, -20.198, 15.286], [12.253, -17.847, 15.42], [11.64, -15.523, 15.32], [11.161, -13.155, 15.302], [10.72, -21.699, 15.303], [4.847, -15.618, 15.124], [4.318, -13.246, 15.381], [14.262, -16.375, 15.401], [13.709, -24.93, 15.223], [13.244, -22.576, 15.316], [7.107, -20.052, 17.37], [6.633, -17.736, 17.429], [6.087, -15.393, 17.394], [5.645, -13.063, 17.448], [5.122, -10.708, 17.459], [4.589, -19.296, 17.346], [9.656, -20.83, 17.411], [9.103, -18.508, 17.422], [8.652, -16.171, 17.482], [8.116, -13.826, 17.447], [7.683, -11.49, 17.45], [12.146, -21.62, 17.344], [11.694, -19.294, 17.414], [11.137, -16.956, 17.418], [10.68, -14.596, 17.431], [10.122, -23.16, 17.352], [4.128, -16.952, 17.366], [14.161, -20.087, 17.354], [13.668, -17.743, 17.418], [13.116, -15.408, 17.358], [12.646, -23.958, 17.331], [6.546, -21.451, 19.458], [6.046, -19.118, 19.458], [5.546, -16.785, 19.458], [5.046, -14.452, 19.458], [4.546, -12.119, 19.458], [4.046, -9.786, 19.458], [9.047, -22.228, 19.458], [8.547, -19.895, 19.458], [8.047, -17.562, 19.458], [7.546, -15.23, 19.458], [7.046, -12.897, 19.458], [11.548, -23.006, 19.458], [11.048, -20.673, 19.458], [10.547, -18.34, 19.458], [10.047, -16.007, 19.458], [9.547, -13.674, 19.458], [14.048, -23.784, 19.458], [13.548, -21.451, 19.458], [13.048, -19.118, 19.458], [12.548, -16.785, 19.458], [12.048, -14.452, 19.458], [7.546, -18.858, 21.514], [7.046, -16.526, 21.514], [6.546, -14.193, 21.514], [6.046, -11.86, 21.514], [5.546, -20.414, 21.514], [5.046, -18.081, 21.514], [10.047, -19.636, 21.514], [9.547, -17.303, 21.514], [9.047, -14.97, 21.514], [8.547, -12.638, 21.514], [8.047, -21.191, 21.514], [12.548, -20.414, 21.514], [12.048, -18.081, 21.514], [11.548, -15.748, 21.514], [11.048, -13.415, 21.514], [10.547, -21.969, 21.514], [4.546, -15.748, 21.514], [4.046, -13.415, 21.514], [14.048, -16.526, 21.514], [13.548, -25.08, 21.514], [13.048, -22.747, 21.514]]}, "structure_relaxed_by_DFT": {"cell_angstrom": [[0.0, -10.887, 0.0], [10.503, -5.443, 0.0], [0.0, 0.0, 27.013]], "elements": ["Ti", "Ti", "O", "O", "O", "O", "O", "O", "Ti", "Ti", "O", "O", "O", "O", "Ti", "Ti", "O", "O", "O", "O", "O", "O", "Ti", "Ti", "Ti", "Ti", "O", "O", "O", "O", "O", "O", "Ti", "Ti", "O", "O", "O", "O", "Ti", "Ti", "O", "O", "O", "O", "O", "O", "Ti", "Ti", "Ti", "Ti", "O", "O", "O", "O", "O", "O", "Ti", "Ti", "O", "O", "O", "O", "Ti", "Ti", "O", "O", "O", "O", "O", "O", "Ti", "Ti", "Ti", "Ti", "O", "O", "O", "O", "O", "O", "Ti", "Ti", "O", "O", "O", "O", "Ti", "Ti", "O", "O", "O", "O", "O", "O", "Ti", "Ti", "Cu", "Cu", "Cu", "Cu", "Cu", "Cu", "Cu", "Cu", "Cu", "Cu", "Cu", "Cu", "Cu", "Cu", "Cu", "Cu", "Cu", "Cu", "Cu", "Cu", "Cu", "Cu", "Cu", "Cu", "Cu", "Cu", "Cu", "Cu", "Cu", "Cu", "Cu", "Cu", "Cu", "Cu", "Cu", "Cu", "Cu", "Cu", "Cu", "Cu", "Cu", "Cu", "Cu", "Cu", "Cu", "Cu", "Cu", "Cu", "Cu", "Cu", "Cu", "Cu", "Cu", "Cu", "Cu", "Cu", "Cu", "Cu", "Cu", "Cu", "Cu", "Cu", "Cu", "Cu", "Cu", "Cu", "Cu", "Cu", "Cu", "Cu", "Cu", "Cu", "Cu", "Cu", "Cu", "Cu", "Cu", "Cu", "Cu", "Cu", "Cu", "Cu", "Cu", "Cu"], "positions_angstrom": [[0.331, -2.508, 6.616], [0.331, -7.952, 6.616], [4.453, -8.912, 5.5], [4.453, -3.469, 5.5], [9.517, -7.165, 5.784], [9.517, -12.608, 5.784], [1.751, -6.573, 5.97], [1.751, -1.13, 5.97], [5.704, -10.09, 6.253], [5.704, -4.647, 6.253], [1.873, -9.022, 6.11], [1.873, -3.579, 6.11], [7.262, -5.685, 6.058], [7.262, -11.128, 6.058], [3.38, -7.703, 6.277], [3.38, -2.26, 6.277], [6.873, -8.641, 6.528], [6.873, -14.084, 6.528], [10.07, -9.893, 6.458], [10.07, -15.337, 6.458], [4.428, -6.177, 6.454], [4.428, -11.62, 6.454], [8.813, -5.804, 6.922], [8.813, -11.247, 6.922], [1.343, -10.578, 7.065], [1.343, -5.135, 7.065], [5.458, -9.988, 8.089], [5.458, -4.544, 8.089], [0.23, -6.454, 7.96], [0.23, -1.01, 7.96], [3.196, -7.663, 8.161], [3.196, -2.22, 8.161], [7.026, -8.562, 8.275], [7.026, -14.006, 8.275], [2.67, -10.378, 8.415], [2.67, -4.935, 8.415], [8.563, -7.458, 8.383], [8.563, -12.902, 8.383], [4.351, -5.982, 8.569], [4.351, -11.425, 8.569], [8.232, -10.222, 8.569], [8.232, -4.778, 8.569], [0.623, -8.88, 8.496], [0.623, -3.437, 8.496], [5.742, -7.26, 8.73], [5.742, -12.703, 8.73], [10.116, -7.649, 9.452], [10.116, -13.093, 9.452], [2.37, -8.681, 9.537], [2.37, -3.238, 9.537], [6.772, -9.018, 10.296], [6.77, -3.577, 10.283], [1.373, -7.419, 10.53], [1.363, -1.978, 10.509], [4.254, -6.072, 10.434], [4.256, -11.535, 10.424], [8.129, -10.351, 10.422], [8.144, -4.899, 10.43], [3.955, -8.83, 10.607], [3.935, -3.382, 10.646], [9.796, -5.969, 10.578], [9.793, -11.419, 10.596], [5.502, -7.725, 10.74], [5.503, -13.18, 10.734], [9.37, -8.717, 10.828], [9.398, -14.16, 10.845], [1.823, -9.887, 11.025], [1.802, -4.448, 11.033], [6.973, -6.274, 10.915], [6.984, -11.732, 10.911], [0.666, -5.793, 11.852], [0.679, -11.227, 11.839], [3.671, -10.506, 11.96], [3.644, -5.06, 11.977], [8.033, -10.129, 12.537], [8.026, -4.668, 12.501], [2.474, -6.406, 12.59], [2.46, -11.866, 12.554], [5.522, -7.549, 12.519], [5.575, -13.043, 12.513], [9.113, -8.664, 12.74], [9.144, -14.121, 12.784], [5.205, -10.461, 12.9], [5.142, -5.012, 13.013], [0.173, -7.315, 12.956], [0.115, -1.857, 12.894], [6.692, -6.107, 12.804], [6.71, -11.582, 12.81], [0.342, -9.807, 13.008], [0.268, -4.369, 12.991], [3.044, -9.105, 13.231], [2.924, -3.7, 13.29], [8.008, -7.362, 13.344], [8.088, -12.785, 13.382], [1.669, -8.372, 12.357], [1.627, -2.922, 12.352], [7.731, -18.666, 15.257], [7.275, -16.326, 15.445], [6.736, -14.014, 15.331], [6.254, -11.669, 15.49], [5.73, -20.283, 15.223], [5.259, -17.954, 15.326], [10.262, -19.428, 15.395], [9.746, -17.115, 15.374], [9.229, -14.798, 15.458], [8.7, -12.451, 15.274], [8.255, -20.996, 15.339], [12.837, -20.213, 15.227], [12.273, -17.866, 15.369], [11.668, -15.543, 15.303], [11.171, -13.184, 15.251], [10.75, -21.723, 15.298], [4.845, -15.627, 15.121], [4.329, -13.247, 15.313], [14.269, -16.385, 15.37], [13.716, -24.946, 15.162], [13.243, -22.591, 15.262], [7.112, -20.06, 17.315], [6.639, -17.742, 17.37], [6.101, -15.397, 17.351], [5.65, -13.066, 17.39], [5.13, -10.712, 17.403], [4.6, -19.301, 17.287], [9.667, -20.835, 17.37], [9.113, -18.514, 17.363], [8.66, -16.179, 17.422], [8.123, -13.834, 17.385], [7.692, -11.497, 17.398], [12.167, -21.623, 17.305], [11.696, -19.299, 17.345], [11.144, -16.959, 17.363], [10.678, -14.602, 17.381], [10.132, -23.168, 17.311], [4.14, -16.956, 17.307], [14.174, -20.086, 17.297], [13.675, -17.747, 17.362], [13.13, -15.409, 17.321], [12.648, -23.964, 17.276], [6.539, -21.438, 19.398], [6.039, -19.105, 19.398], [5.539, -16.772, 19.398], [5.039, -14.439, 19.398], [4.538, -12.106, 19.398], [4.038, -9.773, 19.398], [9.04, -22.215, 19.398], [8.54, -19.882, 19.398], [8.039, -17.55, 19.398], [7.539, -15.217, 19.398], [7.039, -12.884, 19.398], [11.54, -22.993, 19.398], [11.04, -20.66, 19.398], [10.54, -18.327, 19.398], [10.04, -15.994, 19.398], [9.54, -13.662, 19.398], [14.041, -23.771, 19.398], [13.541, -21.438, 19.398], [13.041, -19.105, 19.398], [12.541, -16.772, 19.398], [12.04, -14.439, 19.398], [7.539, -18.846, 21.454], [7.039, -16.513, 21.454], [6.539, -14.18, 21.454], [6.039, -11.847, 21.454], [5.539, -20.401, 21.454], [5.039, -18.068, 21.454], [10.04, -19.623, 21.454], [9.54, -17.29, 21.454], [9.04, -14.958, 21.454], [8.54, -12.625, 21.454], [8.039, -21.178, 21.454], [12.541, -20.401, 21.454], [12.04, -18.068, 21.454], [11.54, -15.735, 21.454], [11.04, -13.402, 21.454], [10.54, -21.956, 21.454], [4.538, -15.735, 21.454], [4.038, -13.402, 21.454], [14.041, -16.513, 21.454], [13.541, -25.067, 21.454], [13.041, -22.734, 21.454]]}, "run_times": ["search of a film's placings with PET-MAD (180 atoms): 152 s on 16 vCPUs (AMD EPYC).", "r²SCAN+rVV10 relaxation of a slab, 5 runs (84 to 180 atoms): 61 to 1,046 s each on 16 vCPUs (AMD EPYC, Intel Xeon).", "r²SCAN+rVV10 levels of a slab (180 atoms): 364 s on 16 vCPUs (AMD EPYC)."]}